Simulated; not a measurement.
{"film": "amorphous In–Zn oxide (In:Zn = 1:2)", "defect": "an oxygen vacancy", "series": "Oxygen vacancies in amorphous In–Zn oxide (In:Zn = 1:2), from site to site", "method": "Plane-wave PAW DFT in our DFT code, at the one k-point (¼, ¼, ¼) and at the film's own fixed lattice. r²SCAN found the structures, with the middle of a smooth cutoff at 330 eV in the searches and then at 540 eV. HSE06, DD-PBE0 and HISS are single points at those structures, at 510 eV. DD-PBE0 has 1/ε∞ = 0.249 of exact exchange, by the film's calculated ε∞, and HISS is a double range-separated hybrid. An even number of electrons was relaxed without spin, and then tested for a lower magnetic state in r²SCAN, but in the hybrids only at saddles with a narrow gap. \"HSE06, relaxed\" is no single point, but has each structure converged again in HSE06. At each charge DFT relaxed starting structures about the site, and for a full shell that stayed there a learned potential proposed more. The lowest form at the site was taken, which needn't be the lowest in the cell. Where hops were searched, it then settled, step by step, into any lower minimum that it reaches with its electrons kept, either over less than 0.2 eV or, if that minimum is no hop away, by a way no higher than its lowest hop. Values are for the settled form unless they say otherwise. A vacancy lies at that O site of the perfect film which is left over when all O are matched to those by the least movement, so it can move while trapped electrons stay on some of the same metals. An ionised one often settles at another site, and its main level then includes that move. Annealing, which wasn't done, would let an ionised one find lower sites and the glass close up further about it, and so raise its levels. A formation energy has the Fermi level at the conduction edge, counts O from ½O₂ and H from ½H₂ at rest, and has Kumagai and Oba's correction for a charge's images. A level (q/q′) is the Fermi level at which those charges tie. Levels are counted from the same method's conduction edge in the perfect cell, with its atoms at rest, so a negative one is in the gap and a positive one in the band. That edge is at Γ, from a 2×2×2 mesh. Electrons that spread over more than a quarter of the atoms are the band's, and give no value. Atoms' shares and charges, lengths and harmonic wavenumbers are r²SCAN's. A free energy adds the ideal gas and three modes for each atom that comes or goes, and no other change in the film's vibrations or edges. To see whether the glass itself had relaxed, each full shell's form was undone, with any missing O put back in the best of up to 25 holes. A form one hop away wasn't, and may include such a gain. It's the end of one of the lowest few hops, and others may end lower. In, Ga and Zn count as bonded to O within 2.65, 2.35 and 2.5 Å, and to H within 2.45, 2.2 and 2.25. A bond to O is broken or made if it passes that by 0.15 Å on both sides. Coordinates are in Å from the O, the vacant site, the H or the middle of two H.", "film's_making": "The film is modelled by 7 cubic, periodic and stoichiometric cells of 156 atoms, with no surface and no hydrogen of their own. A learned potential cooled each from a melt, at 10 K/ps from 1,900 to 700 K, at no pressure. 1 more of this film's cells was dropped for beginning to crystallise. r²SCAN relaxed the cells to zero pressure, though a cube keeps a shear stress of about 1 GPa, and aged them: it put a vacancy (neutral, and +2) or a proton at each O, or a hydride beside each metal atom, relaxed, undid that and relaxed again, and kept any form that was over 0.04 eV lower with no O–O or metal–metal bond. A wider search can still find lower ones. A sputtered or ALD film isn't made so, and its structure may differ.", "known_errors": "At 34 sites r²SCAN's search was repeated with twice the effort and another seed. Of their 60 forms, 49 kept their energy within 0.05 eV. Seven came out lower, by up to 0.4 eV (about 30% of r²SCAN's gap), and four higher, by up to 0.75. Forms in five compositions were relaxed again in cells eight times as large, in r²SCAN at the lower cutoff and with no new search. Some bare vacancies then gave their electrons to the band, and fell by 0.4 to 1.5 eV (30% of r²SCAN's gap or more), so the small cell can hold forms that a film wouldn't. They were all three neutral ones whose filled level lay within 0.3 eV of the conduction edge, three of 13 from there to 0.7, and seven of nine at +1 within 0.6, but none of 13 deeper forms. With electrons kept at the defect, 39 levels moved by 0.05 eV (root mean square; 4% of that gap), and 81 formation energies by 0.06, but 20 others, in which more than five atoms move over 0.5 Å, by 0.18 (15%). At the same structures, 16 r²SCAN levels differed in VASP by 0.04 eV, and 40 formation energies by 0.07 (root mean squares; 3 and 5% of the gap). From each method's conduction edge, 29 levels lay on average 0.57 eV higher in r²SCAN than in the RPA with G₀W₀'s edge, and 0.40 higher in HSE06 (19 and 14% of G₀W₀'s gap). DD-PBE0's and HISS's differed from the RPA's by 2 and 5% of it (root mean squares), though their gaps are 17% wider. Where the ionised vacancy barely stays at its site, how far it settles depends on the search. ", "lab_check": "We found no measured thermodynamic level or formation energy of this defect in an amorphous film, so those and their trends with composition are unchecked. In crystalline ZnO, each method makes the vacancy deep, with no stable +1 charge, as is observed. Its filled level's depth there was 32% (1.0 eV) less than its absorption peak's energy in HSE06, which misses our bar of 0.8 eV, and 9 to 11% less in DD-PBE0 and HISS. With no bar set, 53 neutral vacancies' filled levels in amorphous InGaZnO₄ were compared with the mean optical depths of states in two sorts of transistor, which were put down to vacancies only by comparison with DFT. On average HSE06's were 17 and 31% too shallow, DD-PBE0's 36 and 13% too deep, and HISS's within 15%. HSE06's gap of amorphous InGaZnO₄ is 21% under measured ones, and DD-PBE0's and HISS's are 8 to 9% over.", "cell": {"atoms": "In24 Zn48 O84", "side_Å": 12.48, "film's_density_g/cm³": 6.17}, "site": "cell 5, site 111 (InZn3), an O that was chosen at random, apart from its cell's others", "that_O_in_the_perfect_film": {"its_metals_(and_how_many_O_each_has)": "Zn at 1.92 Å (4 O), Zn at 1.99 Å (4 O), Zn at 2.06 Å (4 O), In at 2.28 Å (6 O)", "Bader_charge_e": -1.29, "electron's_potential_energy_over_the_mean_at_O_eV": -0.21, "atoms_within_3.5_Å_xyz": "O 0.00 0.00 0.00; Zn -0.70 -0.15 1.78; Zn 0.68 -1.88 -0.02; Zn 1.75 0.85 -0.68; In -1.15 1.79 -0.81; O -1.57 0.18 -2.37; O 0.88 2.40 -1.45; O 2.32 1.57 1.02; O -1.05 2.70 1.16; O 2.31 -1.86 1.05; In 0.07 -0.90 -3.02; O 1.02 -2.35 -1.90; O 0.06 -1.61 2.89; O -0.75 -3.31 0.04; O -2.49 0.07 2.34; Zn 2.98 -0.14 1.76; O 3.16 -0.13 -1.50"}, "cell's_gap_eV": {"r²SCAN": 0.97, "HSE06": 2.05, "DD-PBE0": 2.73, "HISS": 2.95, "HSE06, relaxed": 2.1}, "calculated_static_permittivity_in_the_correction": 14.1, "charges": [{"charge": "+2", "starting_structures": "29, of which 5 went to another place or bonding", "film's_change": {"furthest_move": "O by 1.42 Å", "move_over_0.5_Å": "4 O and 1 Zn", "bonds_broken": "4 Zn–O", "bonds_made": "1 In–O and 5 Zn–O"}, "atoms_within_3.5_Å_xyz": "O 1.21 0.68 0.91; Zn -0.46 -0.13 1.78; In -1.20 1.99 -0.84; Zn 0.89 -2.31 -0.05; O -1.43 0.20 -2.08; Zn 2.11 1.16 -0.84; O 0.84 2.47 -1.38; O -1.00 2.64 1.17; O 0.85 -2.26 -1.93; O -2.33 0.05 2.13; O 2.35 -1.98 1.04; In 0.15 -0.70 -3.18; O 0.13 -1.71 2.82; Zn 2.83 -0.22 1.72; In 1.04 2.47 2.09; O -0.74 -3.39 0.01", "formation_energy_eV": {"r²SCAN": 2.55, "HSE06": 2.8, "DD-PBE0": 3.41, "HISS": 3.89, "HSE06, relaxed": 2.88}, "of_which_the_images'_correction_in_r²SCAN_eV": 0.39, "a_lower_form_one_hop_away": {"hop": "the vacancy moves", "barrier_in_r²SCAN_eV": 0.38, "formation_energy_eV": {"r²SCAN": 1.97, "HSE06": 2.18, "DD-PBE0": 2.79, "HISS": 3.21}}}, {"charge": "+1", "starting_structures": "7, of which 7 gave electrons to the conduction band", "no_form": "r²SCAN found none here, and the hybrids weren't tried."}, {"charge": "0", "starting_structures": "39, of which 6 gave electrons to the conduction band", "trapped_electrons": {"of_the_highest_filled_level": "Zn with 2 O has 22% (and gains 0.64 e), Zn with 3 O has 14% (and gains 0.31 e), In with 5 O has 4% (and gains 0.15 e)", "closest_of_those_metals": "Zn–Zn at 2.39 Å, against 2.85 in the perfect film"}, "film's_change": {"furthest_move": "O by 1.12 Å", "move_over_0.5_Å": "5 O and 3 Zn", "bonds_broken": "5 Zn–O", "bonds_made": "1 In–O and 4 Zn–O"}, "atoms_within_3.5_Å_xyz": "Zn -0.88 -0.43 1.41; Zn 0.54 -1.74 0.01; O 1.64 1.14 0.91; In -1.23 1.68 -0.78; O 0.58 1.45 -1.92; Zn 2.19 1.35 -0.90; O -1.74 0.09 -2.36; In 0.13 -0.63 -2.92; O 0.93 -2.21 -1.81; O -1.03 2.65 1.21; O 2.24 -1.89 1.03; O -0.03 -1.56 2.90; Zn 2.79 -0.15 1.76; O -2.42 0.14 2.38; O -0.75 -3.39 0.01", "trapped_electrons'_Kohn–Sham_level_eV": {"r²SCAN": -0.22, "HSE06": -0.69, "DD-PBE0": -1.33, "HISS": -1.1, "HSE06, relaxed": -0.82}, "formation_energy_eV": {"r²SCAN": 3.32, "HSE06": 3.2, "DD-PBE0": 3.22, "HISS": 3.6, "HSE06, relaxed": 3.2}}], "level_(+2/0)_from_the_conduction_edge_eV": {"r²SCAN": 0.38, "HSE06": 0.2, "DD-PBE0": -0.1, "HISS": -0.15, "HSE06, relaxed": 0.16}, "that_level_with_the_lower_forms_one_hop_away_eV": {"r²SCAN": 0.67, "HSE06": 0.51, "DD-PBE0": 0.21, "HISS": 0.19}, "stable_charge_at_the_conduction_edge,_before_any_hop": {"r²SCAN": "+2", "HSE06": "+2", "DD-PBE0": "0", "HISS": "0", "HSE06, relaxed": "+2"}, "those_methods_agree_on_it": false, "notes": ["At charge +2, the film doesn't go back once the defect is undone, but in r²SCAN stays 0.10 eV over where it began.", "At charge 0, in r²SCAN, the highest filled level lies over the conduction edge or within 0.3 eV of it, so in a larger cell the band may take its electrons.", "At charge 0, r²SCAN's search found a way under 0.2 eV high on which it gives electrons to the conduction band.", "At charge 0, the film doesn't go back once the defect is undone, but in r²SCAN stays 0.07 eV over where it began.", "In DD-PBE0 and HISS, the other charge is the stable one after that hop."], "note_on_the_runs": "A run of rough relaxations has up to four, with the time of all and the steps of the longest.", "run_times": ["rough r²SCAN relaxations of a search, in our DFT code, 33 runs (155 to 156 atoms): 42 to 462 s each on 8 vCPUs (AMD EPYC, Intel Xeon).", "relaxations with a learned potential, and not DFT, 2 runs (155 atoms): 6 s each on one shared H100.", "rough r²SCAN relaxations of a search, in our DFT code, 14 runs (155 to 156 atoms): 147 to 985 s each on 4 vCPUs (AMD EPYC, Intel Xeon).", "r²SCAN relaxation and single point, in our DFT code, 4 runs (155 to 156 atoms): 134 to 365 s each on 8 vCPUs (AMD EPYC, Intel Xeon).", "single points in HSE06, DD-PBE0, HISS, with the search for lower states, in our DFT code, 2 runs (155 atoms): 564 to 1,623 s each on 16 vCPUs (AMD EPYC, Intel Xeon).", "HSE06 relaxation and single point, in our DFT code, 2 runs (155 atoms): 336 to 351 s each on 16 vCPUs (AMD EPYC).", "the molecule O₂ in each method, in our DFT code (2 atoms): 65 s on one H200.", "r²SCAN force constants by finite differences, in our DFT code (156 atoms): 130 s on 8 vCPUs (AMD EPYC).", "r²SCAN relaxation and single point, in our DFT code (156 atoms): 11 s on one H200.", "single points in HSE06, DD-PBE0, HISS, with the search for lower states, in our DFT code (156 atoms): 35 s on one H200.", "HSE06 relaxation and single point, in our DFT code (156 atoms): 19 s on one H200.", "single points in r²SCAN, HSE06, DD-PBE0, HISS, with the search for lower states, in our DFT code (156 atoms): 94 s on one H200.", "single points in HSE06, with the search for lower states, in our DFT code (156 atoms): 32 s on one H200."]}